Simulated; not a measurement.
{"formula": "MgCdO2", "space_group": "Cm", "property": "point defect", "of": {"defect": "N on O's site", "site": ["O", "2a", 0.3088, 0, 0.4593]}, "method": {"name": "r²SCAN supercell at one k-point, searched from several starting structures in PBEsol, corrected for its size, and set against HSE06's band edges", "program": "VASP 6.6.1, with our DFT code for the band edges and the permittivity, and pydefect 0.10.1 for the correction", "known_error": "Twenty-four acceptors' levels were 0.26 eV from measured ones on average, and mostly too deep; formation energies were 0.5 eV off for Schottky and Frenkel pairs, nearly all in halides, and a like calculation of neutral oxygen vacancies was 0.8 eV off."}, "notes": ["Each charge's spin was chosen at a k-point that splits degenerate levels, and in PBEsol unless another came close there, so a higher one may be the true one. Only the nearest neighbours are listed, so longer bonds may be left out. HSE06 often makes so wide a gap too narrow, by a few tenths of an eV or, in the widest, by over 2 eV, so levels may lie further from one edge or both than is given, and one just inside the true gap may be missed. The edges' error also passes into the formation energies of charged states, and of those with a shallow or localised carrier.", "The remaining notes are on the crystal's structure and ground state.", "The gap of an oxide of Zn, Cd, In or tetravalent Sn in r²SCAN is often half the real one."], "caution": "Some of these results are doubtful; see the notes after them.", "structure": {"cell": {"a": 11.229, "b": 3.363, "c": 5.952, "beta": 99.67}, "sites": [["Mg", "2a", 0, 0, 0], ["Mg", "2a", 0.2581, 0, 0.7583], ["Cd", "2a", 0.5074, 0, 0.5137], ["Cd", "2a", 0.7488, 0, 0.2342], ["O", "2a", 0.0811, 0, 0.7308], ["O", "2a", 0.3088, 0, 0.4593], ["O", "2a", 0.549, 0, 0.1668], ["O", "2a", 0.8222, 0, 0.9148]], "relaxed_in": "r²SCAN", "starting_structure": "a calculated one from the Alexandria database"}, "values": {"host_band_gap_eV": 2.42, "stable_charges": [1, 0, -1], "transition_levels": [{"charges": "+1/0", "above_valence_band_eV": 0.84, "below_conduction_band_eV": 1.58}, {"charges": "0/-1", "above_valence_band_eV": 2.11, "below_conduction_band_eV": 0.31}], "formation_energy_with_fermi_level_at_valence_band_top_eV": {"+1": 2.5, "0": 3.33, "-1": 5.44}, "formation_energy_with_fermi_level_in_mid_gap_eV": 3.33, "growth_for_these_energies": {"favours_the_defect": "most", "chemical_potentials_from_elements_at_0_K_eV": {"N": -1.03, "O": -2.51}, "in_equilibrium_with": ["the phases into which the crystal would decompose, in its place", "elemental Cd", "N₂ gas at 1000 K and 1 bar", "solid CdO from the Materials Project"]}, "unpaired_electrons": {"+1": 2, "0": 1, "-1": 0}, "capture_of_a_carrier": {"charge_before": -1, "captures": "hole", "zero_phonon_line_eV": 2.11, "relaxation_energy_eV": 0.52, "mean_phonon_energy_meV": 50, "huang_rhys_factor": 10.5, "classical_barrier_to_nonradiative_capture_eV": 1.2, "emission_peak_if_radiative_eV": 1.59, "emission_width_at_300_K_eV": 0.44}}, "ground_state": {"method": "r²SCAN", "program": "our DFT code", "energy_above_hull_meV_per_atom": 121, "magnetic_order": "none"}, "notes_on_the_results": {"notes": ["Charges from +1 to −1 were calculated, in a supercell of 72 atoms whose images lie 10.1 Å apart. There, at one mean-value k-point, away from Γ, VASP relaxed ten defect structures with PBEsol, and then, with r²SCAN, the best at each charge that the defect held. A relaxation stops, often at its first step in the second functional, once it is predicted to gain under 4 meV more in the first or 8 meV in the second, and that gain is counted. One that runs out of steps may have up to 50 meV left. The size correction (after Kumagai and Oba) uses a static permittivity of 7.3 to 8.1 by axis. Of three sites it is on the one that is lowest at a charge of −1, by 0.35 and 0.65 eV in PBEsol. Its other charges were started only there, and on another site its levels may differ. Of the four sites that O has, only three were calculated.", "Aligned by the mean electrostatic potential, HSE06's valence-band top lies 0.72 eV below r²SCAN's, and its conduction-band bottom 0.25 eV above r²SCAN's, whose gap is 1.45 eV with the supercell's settings. Unless it is said below, a deep level stays put while those edges move, so its depth changes by that edge's shift.", "At a charge of −1, it has 1 Mg at 1.98 Å and 3 Cd at 2.13 Å, where O had 1 Mg at 1.96 Å and 3 Cd at 2.19 Å. At a charge of 0, with one unpaired electron and 67% of the atoms' spin on one N, it has 1 Mg at 2.03 Å and 3 Cd at 2.19 to 2.23 Å, where O had 1 Mg at 1.96 Å and 3 Cd at 2.19 Å. At a charge of +1, with two unpaired electrons and 62% of the atoms' spin on one N, it has 1 Mg at 2.13 Å and 3 Cd at 2.26 to 2.30 Å, where O had 1 Mg at 1.96 Å and 3 Cd at 2.19 Å.", "These energies put the crystal 121 meV per atom above its competing phases of other formulas, so it is taken as level with them, which narrows the chemical potentials' range or fixes them.", "At a charge of −1 the defect can capture a hole from the valence-band top, which frees 2.11 eV. The atoms then move, by 2.2 amu^½ Å in mass-weighted distance, and give 0.52 eV to phonons, so the emission peaks at 1.59 eV. Of that relaxation, 0.24 eV is the correction for the cell's size, mostly for the ions' polarisation beyond it. The motion and its forces are only those within the cell. By the forces that set off that motion, the phonons' mean energy is 50 meV, and so the Huang–Rhys factor is 10. That makes the band 0.38 eV wide at half its height in the cold, and 0.44 eV at 300 K. The two states' parabolas cross 1.2 eV up, which is the classical barrier to capture without light. Any error in HSE06's gap passes into these energies. Stiff modes rule the phonons' mean energy, so the Huang–Rhys factor is a lower bound. The hole is taken from its band's edge, though by this method it first traps itself in this crystal, by perhaps 0.16 eV, which would lower the zero-phonon line by as much. In our tests in GaN, this method's emission peaks were 0.15 to 0.9 eV too low.", "N₂ and O₂ are taken as no richer than at 1000 K and 1 bar, and all else is at 0 K. No growth is in equilibrium with so unstable a crystal. Its own atoms' chemical potentials are on average 0.12 eV higher than those that are used, and one element's may be many times that, which would shift the formation energies, but not the levels.", "The remaining notes are on the crystal's structure and ground state.", "Another structure of this formula, one from OQMD in space group R-3m, lies 62 meV per atom below the crystal."]}, "run_times": {"this_property": ["Our DFT code, r²SCAN single point (8 atoms, 80 k-points): 5 s on 4 vCPUs (AMD EPYC).", "Our DFT code, HSE06 single point (8 atoms, 128 k-points): 41 s on 16 vCPUs (AMD EPYC).", "Our DFT code, r²SCAN single point with band energies (8 atoms, 225 k-points, bands at 4 k-points): 7 s on 4 vCPUs (AMD EPYC).", "Our DFT code, r²SCAN DFPT Γ-point phonons, permittivity and Born charges with their ground state (8 atoms, 216 k-points, further k-points of its own for the field's response): 83 s on 16 vCPUs (AMD EPYC).", "pydefect, finite-size charge corrections, 11 runs: 2 to 3 s each on 4 vCPUs (AMD EPYC), summing to 25 s.", "Its runs, timed or not, include those on the perfect crystal, and any on an element, but not those behind its hull of competing phases."]}}